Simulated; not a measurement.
{"formula": "Mo3Rh2N", "space_group": "P4_132", "property": "Bader charges", "method": {"name": "r²SCAN, with Bader's analysis of the density", "program": "our DFT code", "known_error": "In our tests on over 100 crystals, our DFT code's and VASP's mean charges of an element differed by 0.01 e in the median, and by about 0.3 e at most, in perchlorates, where our DFT code's match a calculation with all the electrons."}, "notes": ["A Bader charge is not an oxidation state: in a salt it's usually smaller, and in an alloy it also counts how the atoms share the space.", "Our own script averages the atoms' charges, and gives any maximum of the density on a bond between two like atoms of a non-metal or metalloid to those atoms.", "Electrons between the atoms, as in an electride, count as an atom's unless the density has a maximum there."], "values": {"mean_charges_e": {"Mo": 0.93, "Rh": -0.63, "N": -1.51}, "mean_basin_volumes_Å3": {"Mo": 12.9, "Rh": 15.4, "N": 8.6}}, "structure": {"cell": {"a": 6.785}, "sites": [["Mo", "12d", 0.125, 0.202, 0.452], ["Rh", "8c", 0.0601, 0.0601, 0.0601], ["N", "4a", 0.375, 0.375, 0.375]], "relaxed_in": "r²SCAN", "starting_structure": "a calculated one from the Alexandria database"}, "ground_state": {"method": "r²SCAN", "program": "our DFT code", "energy_above_hull_meV_per_atom": 25, "magnetic_order": "none"}, "run_times": {"this_property": ["Our DFT code, r²SCAN single point with Bader charges (24 atoms, 500 k-points): 16 s on 16 vCPUs (AMD EPYC)."]}}